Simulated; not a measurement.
{"material": "amorphous La₀.₆Ta₀.₄O₁.₉ on monolayer MoS₂", "family": "amorphous insulators on monolayer channels", "design": {"channel": "MoS2", "host": "La", "guest": "Ta", "share": 0.4, "nitrogen": 0}, "what": "one periodic stack of amorphous La₀.₆Ta₀.₄O₁.₉ and monolayer MoS₂, with two interfaces", "formula": "La22Mo12Ta14H8O72S24", "method": "A stack is periodic, with one perfect trigonal prismatic sheet of 12 formula units between the two faces of a film of the insulator. The film was melted and quenched alone by the learned potential PET-MAD, with every mass set to 25 u, and four hydrogens on each face, which extra anions balance (two H₂O in an oxide). Restraints kept it within 21 Å, the anions apart, and each hydrogen on an anion near its face. That potential, with D3's dispersion, laid the sheet on the film and set the stack's height. Then r²SCAN+rVV10 relaxed its atoms for up to about eight steps at Γ, and r²SCAN at one other k-point lined up the sheet and the film's middle by the potentials at their atoms. The insulator's edges are medians over 6 cells of the glass alone, which PET-MAD quenched and r²SCAN relaxed. They are from PBE0 with 1/ε∞ of exact exchange, in one snapshot of PET-MAD's zero-point and 300 K vibrations. The sheet is cut from the 2H crystal, as r²SCAN+rVV10 relaxes that. Its edges are the free sheet's in HSE06, each moved as spin–orbit coupling moves r²SCAN's. The code is our DFT code, but for the crystal, the spin–orbit shifts and the glass's ε∞, which are VASP's.", "check_against_measurements": {"summary": "This method failed its check, against 20 barriers for holes by photoemission on MoS₂ and WS₂ of one or more layers. A change of insulator was 1.31 eV off (root mean square), where 0.5 was allowed and predicting no change gives 1.28. The values were 1.0 eV off, and the worst, one each of TiO₂ and ZnO, 2.5 eV. Three changes of channel on silica were 0.95 eV off, against 0.57. Six conduction edges by internal photoemission were from 0.4 eV too low to 1.4 eV too high. These figures are from before hydrogen was tethered to the anions in the melt. The channel's gap, which the barrier for electrons subtracts, is unchecked, as are the density, the permittivity and the bonds.", "properties": {}}, "caveats": ["The barriers rest on the dipoles of the film's faces, which the potential and the assumed amount of hydrogen set, and the standard errors leave that out. The potential feels no long-range field, and nothing keeps a film unpolarised. So a stack's barriers are for the film's middle, between faces whose own can differ by 2 eV. An insulator that is grown on a sheet may meet it quite differently, and its screening of the sheet's gap isn't included.", "A stack has a gap if r²SCAN gives it over 0.3 eV at its one k-point. The others are averaged in, and the mean is unsound if they are the majority.", "By our own rule, a cell is partly crystallised if its cations' strongest Bragg peak is over half a perfect crystal's. Glassy ones have 0.15 to 0.4 of it, and some lie between.", "The hybrid's gaps of these glasses can miss those of real films by about 2 eV either way. Silica's is 9.9 eV against a measured 8.9 (Afanas'ev and Stesmans, 2000).", "The quick quench leaves defects in some films, such as molecules of water, or silicon with under four anions."], "this_stack": {"electron_barrier_ev": 3.141, "hole_barrier_ev": 0.644, "r2scan_gap_at_one_k_point_ev": 1.853}, "mean_of_all_stacks": {"electron_barrier_ev": 3.2, "hole_barrier_ev": 0.585, "percent_with_a_gap": 100.0}, "partly_crystallised": false, "strongest_bragg_peak_of_the_cations": 0.288, "closest_pair_across_without_hydrogen": {"atoms": "S–O", "angstrom": 2.78}, "hydrogens_on_no_anion": 0, "oxygens_with_two_or_more_hydrogens": 0, "quench_ps": 14.4, "structure_from_learned_potential": {"lattice_angstrom": [[11.0, 0.0, 0.0], [-5.5, 9.526, 0.0], [0.0, 0.0, 25.359]], "sites_fractional": [["Mo", 0.1408, 0.6391, 0.0737], ["S", 0.8082, 0.3045, 0.0115], ["S", 0.8107, 0.3075, 0.1345], ["Mo", 0.3067, 0.9701, 0.0744], ["S", 0.9768, 0.6397, 0.0114], ["S", 0.9747, 0.6397, 0.1343], ["Mo", 0.1397, 0.1371, 0.0722], ["S", 0.8093, 0.8062, 0.0117], ["S", 0.8099, 0.8063, 0.1342], ["Mo", 0.3081, 0.4729, 0.0733], ["S", 0.9744, 0.1387, 0.0111], ["S", 0.9757, 0.1394, 0.1341], ["Mo", 0.4753, 0.8059, 0.0739], ["S", 0.1422, 0.4734, 0.0121], ["S", 0.1397, 0.4718, 0.134], ["Mo", 0.4762, 0.3083, 0.0741], ["S", 0.1433, 0.9712, 0.0117], ["S", 0.1403, 0.9725, 0.1346], ["Mo", 0.6436, 0.6397, 0.073], ["S", 0.3095, 0.3068, 0.0122], ["S", 0.3039, 0.3024, 0.1333], ["Mo", 0.8093, 0.9725, 0.0732], ["S", 0.4759, 0.6398, 0.0124], ["S", 0.4765, 0.6395, 0.1347], ["Mo", 0.645, 0.1395, 0.0742], ["S", 0.3072, 0.8036, 0.0134], ["S", 0.3078, 0.8045, 0.1356], ["Mo", 0.811, 0.4728, 0.0723], ["S", 0.4759, 0.1403, 0.0152], ["S", 0.4757, 0.1404, 0.1351], ["Mo", 0.9753, 0.8052, 0.0729], ["S", 0.6422, 0.4718, 0.0114], ["S", 0.6471, 0.4745, 0.1333], ["Mo", 0.9745, 0.3048, 0.0727], ["S", 0.6422, 0.9722, 0.0127], ["S", 0.6434, 0.9725, 0.1352], ["O", 0.4435, 0.6491, 0.6011], ["O", 0.9371, 0.1574, 0.8619], ["O", 0.4124, 0.1254, 0.3667], ["O", 0.9785, 0.6732, 0.4876], ["O", 0.033, 0.9698, 0.6283], ["La", 0.0305, 0.1105, 0.3222], ["La", 0.3011, 0.4164, 0.5638], ["O", 0.6843, 0.8525, 0.6799], ["O", 0.7559, 0.6087, 0.6601], ["La", 0.8401, 0.0186, 0.6148], ["La", 0.2409, 0.8781, 0.3432], ["O", 0.3483, 0.5752, 0.4881], ["O", 0.9171, 0.3536, 0.4883], ["O", 0.1371, 0.5303, 0.5691], ["Ta", 0.9799, 0.833, 0.4462], ["O", 0.1559, 0.9998, 0.3017], ["La", 0.9705, 0.1403, 0.468], ["O", 0.6435, 0.2622, 0.832], ["La", 0.4515, 0.1207, 0.7483], ["Ta", 0.5924, 0.8734, 0.7398], ["O", 0.5214, 0.4545, 0.6063], ["O", 0.1855, 0.8972, 0.4395], ["La", 0.6682, 0.3535, 0.6344], ["O", 0.0327, 0.2463, 0.56], ["O", 0.5921, 0.5705, 0.8715], ["La", 0.8817, 0.2677, 0.793], ["O", 0.977, 0.2341, 0.3881], ["Ta", 0.4966, 0.6629, 0.8431], ["Ta", 0.3671, 0.6477, 0.3573], ["O", 0.793, 0.2201, 0.5979], ["O", 0.5208, 0.4105, 0.4016], ["O", 0.5672, 0.2153, 0.551], ["O", 0.009, 0.8475, 0.8329], ["O", 0.3875, 0.9765, 0.266], ["O", 0.4308, 0.8607, 0.713], ["Ta", 0.3983, 0.4597, 0.4412], ["O", 0.8525, 0.4815, 0.5716], ["O", 0.2328, 0.2766, 0.2833], ["O", 0.5251, 0.663, 0.407], ["O", 0.7668, 0.9415, 0.319], ["O", 0.4743, 0.862, 0.3592], ["La", 0.0066, 0.4406, 0.3635], ["La", 0.284, 0.4731, 0.2448], ["O", 0.2336, 0.2672, 0.6484], ["O", 0.5924, 0.2368, 0.4481], ["O", 0.958, 0.677, 0.7515], ["Ta", 0.6038, 0.2734, 0.3725], ["Ta", 0.9538, 0.3729, 0.5593], ["O", 0.4174, 0.7111, 0.8998], ["O", 0.2941, 0.1921, 0.7673], ["La", 0.6786, 0.6071, 0.3489], ["O", 0.2315, 0.6133, 0.3031], ["O", 0.2019, 0.8343, 0.5666], ["La", 0.7012, 0.575, 0.7509], ["O", 0.011, 0.3321, 0.2798], ["O", 0.7254, 0.968, 0.4298], ["O", 0.4602, 0.9461, 0.501], ["O", 0.9542, 0.734, 0.35], ["O", 0.748, 0.0159, 0.5301], ["O", 0.2159, 0.6649, 0.4001], ["O", 0.4724, 0.8265, 0.8126], ["O", 0.1657, 0.728, 0.8711], ["O", 0.2798, 0.162, 0.5578], ["O", 0.4751, 0.619, 0.305], ["Ta", 0.5969, 0.6358, 0.6345], ["La", 0.2191, 0.715, 0.4911], ["O", 0.2611, 0.2847, 0.4691], ["Ta", 0.6038, 0.0646, 0.5482], ["La", 0.7395, 0.4666, 0.4815], ["O", 0.548, 0.9674, 0.609], ["O", 0.5974, 0.3477, 0.7218], ["O", 0.6025, 0.3694, 0.3102], ["O", 0.8806, 0.3936, 0.6983], ["Ta", 0.3618, 0.847, 0.869], ["Ta", 0.2255, 0.104, 0.6255], ["O", 0.3524, 0.0697, 0.6612], ["O", 0.2614, 0.19, 0.8907], ["O", 0.8194, 0.5511, 0.8465], ["O", 0.3534, 0.5163, 0.8118], ["La", 0.6311, 0.7655, 0.4937], ["O", 0.0477, 0.2298, 0.7624], ["Ta", 0.9988, 0.6755, 0.8257], ["O", 0.2723, 0.4575, 0.3839], ["O", 0.5131, 0.5816, 0.7036], ["La", 0.3118, 0.7649, 0.6312], ["O", 0.6443, 0.7577, 0.7886], ["Ta", 0.036, 0.5617, 0.7137], ["O", 0.008, 0.994, 0.4067], ["Ta", 0.669, 0.9881, 0.3644], ["O", 0.6945, 0.1681, 0.349], ["O", 0.3617, 0.0017, 0.8318], ["O", 0.0763, 0.694, 0.6592], ["O", 0.6915, 0.0623, 0.7522], ["O", 0.9607, 0.9151, 0.5069], ["La", 0.0981, 0.0873, 0.8195], ["La", 0.9657, 0.741, 0.5874], ["La", 0.4683, 0.1832, 0.8965], ["O", 0.7353, 0.772, 0.5822], ["O", 0.4491, 0.9758, 0.9221], ["O", 0.4638, 0.4214, 0.2272], ["La", 0.3803, 0.1924, 0.2678], ["O", 0.791, 0.4438, 0.3904], ["La", 0.3629, 0.1143, 0.478], ["O", 0.5399, 0.5101, 0.498], ["O", 0.7798, 0.7001, 0.4368], ["O", 0.1945, 0.548, 0.6959], ["La", 0.2732, 0.3881, 0.7306], ["O", 0.0432, 0.5275, 0.791], ["H", 0.4383, 0.9372, 0.2492], ["H", 0.9403, 0.3137, 0.2536], ["H", 0.9853, 0.8112, 0.3249], ["H", 0.558, 0.478, 0.2145], ["H", 0.239, 0.2372, 0.9179], ["H", 0.6999, 0.3647, 0.8361], ["H", 0.904, 0.1342, 0.8977], ["H", 0.688, 0.5866, 0.8736]]}, "structure_after_r2scan": {"lattice_angstrom": [[11.0, 0.0, 0.0], [-5.5, 9.526, 0.0], [0.0, 0.0, 25.359]], "sites_fractional": [["Mo", 0.1237, 0.6257, 0.0737], ["S", 0.7911, 0.2913, 0.0112], ["S", 0.79, 0.2915, 0.1346], ["Mo", 0.2897, 0.9583, 0.073], ["S", 0.958, 0.6258, 0.0114], ["S", 0.956, 0.6248, 0.1349], ["Mo", 0.1226, 0.1239, 0.0727], ["S", 0.7897, 0.7913, 0.0119], ["S", 0.7907, 0.7919, 0.1351], ["Mo", 0.2903, 0.4589, 0.0742], ["S", 0.9558, 0.1242, 0.0115], ["S", 0.9569, 0.1243, 0.135], ["Mo", 0.4564, 0.7921, 0.0731], ["S", 0.1242, 0.459, 0.0122], ["S", 0.1222, 0.4581, 0.1354], ["Mo", 0.4576, 0.2935, 0.0735], ["S", 0.123, 0.9573, 0.0112], ["S", 0.1238, 0.9586, 0.1348], ["Mo", 0.6239, 0.6246, 0.0739], ["S", 0.2902, 0.2938, 0.0123], ["S", 0.2881, 0.289, 0.1346], ["Mo", 0.7894, 0.958, 0.0735], ["S", 0.4571, 0.6241, 0.0125], ["S", 0.4576, 0.6269, 0.1352], ["Mo", 0.6238, 0.1252, 0.0729], ["S", 0.2889, 0.7904, 0.0118], ["S", 0.2904, 0.7928, 0.1352], ["Mo", 0.7908, 0.4584, 0.0726], ["S", 0.457, 0.1274, 0.0119], ["S", 0.457, 0.1259, 0.1346], ["Mo", 0.9571, 0.7917, 0.0733], ["S", 0.6239, 0.4591, 0.0114], ["S", 0.6257, 0.4582, 0.1347], ["Mo", 0.9567, 0.291, 0.0734], ["S", 0.6233, 0.9578, 0.0114], ["S", 0.6229, 0.9588, 0.1349], ["O", 0.4626, 0.6703, 0.5967], ["O", 0.9353, 0.1407, 0.8561], ["O", 0.4086, 0.1486, 0.3625], ["O", 0.9906, 0.6881, 0.4878], ["O", 0.0337, 0.9686, 0.6279], ["La", 0.0359, 0.114, 0.325], ["La", 0.3084, 0.415, 0.5654], ["O", 0.7059, 0.8582, 0.6765], ["O", 0.7609, 0.6115, 0.659], ["La", 0.863, 0.0361, 0.6171], ["La", 0.257, 0.8952, 0.3412], ["O", 0.3376, 0.5777, 0.4878], ["O", 0.9416, 0.3786, 0.4807], ["O", 0.1347, 0.5616, 0.5658], ["Ta", 0.9887, 0.8424, 0.447], ["O", 0.1508, 0.0011, 0.3002], ["La", 0.9686, 0.1364, 0.4722], ["O", 0.6581, 0.2452, 0.8244], ["La", 0.4695, 0.1037, 0.7412], ["Ta", 0.593, 0.8432, 0.7376], ["O", 0.5179, 0.4627, 0.6131], ["O", 0.2006, 0.9135, 0.441], ["La", 0.6635, 0.356, 0.6297], ["O", 0.0425, 0.2705, 0.5591], ["O", 0.6328, 0.5986, 0.8842], ["La", 0.8878, 0.2501, 0.7851], ["O", 0.9106, 0.1963, 0.3863], ["Ta", 0.5181, 0.6514, 0.8444], ["Ta", 0.389, 0.6862, 0.3585], ["O", 0.7995, 0.2376, 0.5912], ["O", 0.5215, 0.4266, 0.4035], ["O", 0.559, 0.2078, 0.5485], ["O", 0.019, 0.8318, 0.8315], ["O", 0.3949, 0.002, 0.2607], ["O", 0.4347, 0.8426, 0.7113], ["Ta", 0.3866, 0.4696, 0.4389], ["O", 0.845, 0.4874, 0.5658], ["O", 0.2226, 0.2828, 0.2796], ["O", 0.5241, 0.6742, 0.4107], ["O", 0.7792, 0.9499, 0.3248], ["O", 0.5027, 0.8932, 0.3641], ["La", 0.0005, 0.4466, 0.3787], ["La", 0.2845, 0.497, 0.2537], ["O", 0.2379, 0.2419, 0.6465], ["O", 0.5946, 0.2479, 0.4446], ["O", 0.9668, 0.6648, 0.7481], ["Ta", 0.6039, 0.2902, 0.3691], ["Ta", 0.9626, 0.3947, 0.5533], ["O", 0.4257, 0.6957, 0.8991], ["O", 0.3234, 0.1768, 0.7845], ["La", 0.6845, 0.6314, 0.3547], ["O", 0.2789, 0.6843, 0.2998], ["O", 0.2116, 0.8976, 0.5764], ["La", 0.7115, 0.568, 0.7487], ["O", 0.0278, 0.3846, 0.2912], ["O", 0.7235, 0.968, 0.4372], ["O", 0.4698, 0.9117, 0.5162], ["O", 0.9694, 0.7634, 0.3641], ["O", 0.7581, 0.021, 0.5365], ["O", 0.2269, 0.683, 0.4001], ["O", 0.4725, 0.7915, 0.8091], ["O", 0.1676, 0.7022, 0.8686], ["O", 0.2887, 0.1822, 0.5524], ["O", 0.4861, 0.63, 0.3085], ["Ta", 0.6089, 0.6538, 0.6344], ["La", 0.2306, 0.7321, 0.4891], ["O", 0.2471, 0.2896, 0.4627], ["Ta", 0.6128, 0.0696, 0.5543], ["La", 0.73, 0.4802, 0.4797], ["O", 0.567, 0.9974, 0.6201], ["O", 0.5873, 0.345, 0.717], ["O", 0.6008, 0.3936, 0.3084], ["O", 0.8832, 0.3842, 0.6947], ["Ta", 0.3624, 0.8195, 0.8658], ["Ta", 0.2308, 0.0762, 0.6146], ["O", 0.3597, 0.0649, 0.6603], ["O", 0.2367, 0.1551, 0.8972], ["O", 0.8209, 0.5367, 0.8411], ["O", 0.3984, 0.4911, 0.811], ["La", 0.615, 0.7706, 0.5002], ["O", 0.0671, 0.2182, 0.7576], ["Ta", 0.0034, 0.6583, 0.822], ["O", 0.2712, 0.4771, 0.3795], ["O", 0.5246, 0.617, 0.7057], ["La", 0.3274, 0.7855, 0.6283], ["O", 0.6673, 0.7518, 0.791], ["Ta", 0.0467, 0.548, 0.7093], ["O", 0.0262, 0.0145, 0.4093], ["Ta", 0.7103, 0.0288, 0.3709], ["O", 0.683, 0.1825, 0.3435], ["O", 0.37, 0.9633, 0.8197], ["O", 0.0895, 0.6883, 0.6573], ["O", 0.6919, 0.0347, 0.752], ["O", 0.9768, 0.9326, 0.508], ["La", 0.0963, 0.0695, 0.8174], ["La", 0.9636, 0.7429, 0.5877], ["La", 0.4414, 0.1542, 0.8751], ["O", 0.7475, 0.7743, 0.5809], ["O", 0.4325, 0.9599, 0.9164], ["O", 0.4589, 0.4408, 0.2199], ["La", 0.3822, 0.2129, 0.2674], ["O", 0.7936, 0.4625, 0.3893], ["La", 0.3611, 0.1403, 0.4722], ["O", 0.5203, 0.5017, 0.5006], ["O", 0.7824, 0.7129, 0.4432], ["O", 0.1976, 0.5214, 0.6922], ["La", 0.2945, 0.3729, 0.7252], ["O", 0.0486, 0.5113, 0.7866], ["H", 0.4718, 0.9841, 0.2573], ["H", 0.9451, 0.35, 0.2694], ["H", 0.0033, 0.8426, 0.3396], ["H", 0.5512, 0.5012, 0.2344], ["H", 0.2215, 0.2147, 0.9208], ["H", 0.7122, 0.3465, 0.8314], ["H", 0.8853, 0.1077, 0.8888], ["H", 0.7172, 0.593, 0.876]]}, "definitions": "The barrier for holes is the channel's valence edge less the insulator's, and that for electrons is the insulator's conduction edge less the channel's. By our own rule, the glass's valence edge passes over one filled level for every 20 anions, which in oxides usually puts it 0.2 to 0.7 eV under the highest, and with nitrogen can put it further. Its conduction edge passes over up to as many empty levels that are spread over fewer than ten atoms.", "run_times": ["r²SCAN and HSE06 on the channel in our DFT code, 2 runs (3 to 12 atoms): 8 to 30 s each on 16 vCPUs (AMD EPYC, Intel Xeon).", "melt, quench and vibrations of the glass with PET-MAD, 6 runs (93 atoms): 707 to 1,874 s each on 4 vCPUs (AMD EPYC, Intel Xeon).", "r²SCAN relaxation of the glass in our DFT code, 6 runs (93 atoms): 169 to 746 s each on 16 vCPUs (AMD EPYC, Intel Xeon).", "levels of the glass in our DFT code, once with HSE06 and twice with dielectric-dependent PBE0, 6 runs (93 atoms): 213 to 417 s each on 16 vCPUs (AMD EPYC, Intel Xeon).", "melt and quench of the film with PET-MAD, 16 runs (116 atoms): 1,809 to 2,712 s each on 4 vCPUs (AMD EPYC).", "relaxation of the sheet on the film with PET-MAD and D3, 16 runs (152 atoms): 348 to 884 s each on 4 vCPUs (AMD EPYC).", "r²SCAN+rVV10 relaxation of the stack in our DFT code, 16 runs (152 atoms): 69 to 183 s each on 16 vCPUs (AMD EPYC, Intel Xeon)."]}